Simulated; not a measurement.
{"material": "amorphous Al₇₈Ti₂₂ oxide", "family": "silicate glasses and oxynitrides", "design": {"base": "Al", "second": "Ti", "second_percent": 22, "third": null, "third_percent": 0, "fourth": null, "fourth_percent": 0, "nitrogen": 0}, "nominal_atomic_percent": {"Al": 29.89, "O": 61.69, "Ti": 8.43}, "method": "One cell of this glass, which learned potentials quenched from the melt and DFT then relaxed. One cell's values scatter about the glass's. Springs kept the hot anions from pairing. So fast a quench leaves more disorder than a real glass has, and the composition may really crystallise or unmix. VASP then calculated the cells in r²SCAN+rVV10 at one k-point, without spin. A learned potential proposes how the ions follow a strain or a field, and directions in which it slides are pinned. That can leave one cell's modulus a fifth too high. The moduli are Voigt's averages, an upper bound. Neighbours are counted within 1.32 times the cation's usual distance to its three nearest anions, and their means are over the cations. The mean bond length averages each kind of bond's median. The formation energy is from the elements' crystals and molecules, with no correction. The electrons' responses are plain r²SCAN's. The spectrum is of independent electrons on a finer mesh, with the empty bands raised by HSE06's shift. Tauc's line is fitted where α is 30,000 to 200,000 per cm, and no gap is given where it ends well below the cells' lowest transitions. The index is at 633 nm, from ε∞ in a finite field, with that spectrum's dispersion.", "check_against_measurements": {"summary": "Against measurements on dense films and bulk glasses of oxides and oxynitrides, this method's mean error, and its root-mean-square error in a change, were: density 1% low and 5% (45 cases); Young's modulus 18% low and 21% (29 cases); index 1% high and 3% (34 cases); dielectric constant κ 3% low and 37% (76 cases); Tauc gap 13% low and 23% (31 cases, and 1 with no value). Over amorphous materials of all sorts, they were 1% high and 2% for 50 bond lengths, and 1% high and 13% for 53 coordination numbers. No formation energy or thermal conductivity was compared.", "properties": {"density": {"bar": "met", "least_change_taken_as_resolved": "12%"}, "Young's modulus": {"bar": "missed, with an error in a change of 21% (23% among films), against a bar of 11% and 64% for predicting no change", "least_change_taken_as_resolved": "26%"}, "refractive index": {"bar": "missed, with an error in a change of 4.1% among films, against a bar of 3.5% and 19% for predicting no change", "least_change_taken_as_resolved": "7%"}, "dielectric constant κ": {"bar": "missed, with an error in a change of 37% (45% among films), against a bar of 15% and 90% for predicting no change", "least_change_taken_as_resolved": "57%"}, "Tauc gap": {"bar": "missed, with an error in a change of 23%, against a bar of 9% and 39% for predicting no change", "least_change_taken_as_resolved": "26%"}, "mean bond length": {"bar": "missed, with an error in a change of 2.7% among films, against a bar of 2% and 22% for predicting no change", "least_change_taken_as_resolved": "4%"}, "mean coordination number": {"bar": "missed, with an error in a change of 13% (15% among films), against a bar of 10% and 69% for predicting no change", "least_change_taken_as_resolved": "17%"}}}, "atoms_in_the_cell": {"Al": 30, "O": 63, "Ti": 9}, "density_g_per_cm3": 3.389, "youngs_modulus_gpa": 145.611, "mean_coordination": 4.744, "mean_bond_length_angstrom": 1.839, "formation_energy_ev_per_atom": -3.221, "static_dielectric_constant": 11.764, "refractive_index": 1.864, "tauc_gap_ev": 4.465, "bulk_modulus_gpa": 125.244, "shear_modulus_gpa": 55.737, "electronic_dielectric_constant": 3.372, "hse06_gap_between_levels_at_gamma_ev": 4.165, "failures": [], "structure_from_the_learned_potential": {"cubic_cell_side_angstrom": 10.319, "positions_angstrom": {"Al": [[5.139, 1.308, 8.768], [4.43, 4.32, 5.292], [7.13, 5.14, 2.142], [3.96, 9.043, 5.036], [3.575, 9.286, 0.105], [9.355, 5.589, 4.218], [0.905, 7.975, 2.925], [2.441, 1.427, 1.4], [1.208, 5.071, 1.953], [5.391, 1.192, 5.64], [9.327, 7.64, 0.463], [10.168, 2.778, 2.786], [6.296, 8.149, 3.081], [3.455, 6.723, 3.718], [7.081, 5.561, 6.121], [8.988, 8.275, 5.214], [1.208, 9.714, 5.205], [2.11, 3.56, 6.542], [3.186, 3.859, 9.929], [0.772, 8.7, 7.766], [9.59, 4.486, 10.234], [4.159, 4.002, 2.329], [9.768, 1.372, 5.464], [6.718, 9.48, 7.152], [2.884, 0.594, 7.511], [5.036, 0.876, 2.554], [2.608, 1.705, 4.159], [7.325, 2.975, 4.541], [8.164, 1.597, 8.431], [3.22, 6.6, 6.909]], "O": [[4.384, 7.313, 7.998], [5.078, 8.305, 0.3], [7.857, 4.62, 3.656], [0.082, 8.599, 1.519], [2.988, 3.094, 5.095], [7.476, 3.171, 8.833], [10.117, 7.996, 9.101], [5.593, 2.966, 5.106], [3.179, 7.336, 5.344], [5.426, 9.561, 5.987], [0.29, 4.572, 3.455], [1.215, 1.194, 5.292], [3.852, 2.287, 2.448], [0.157, 3.647, 1.248], [2.743, 9.719, 6.201], [5.438, 5.379, 9.747], [2.038, 2.265, 7.744], [5.542, 5.67, 5.485], [3.672, 0.105, 1.46], [8.22, 8.631, 6.866], [6.935, 6.828, 2.222], [3.809, 0.055, 9.016], [3.961, 5.049, 3.674], [10.171, 3.249, 9.03], [6.725, 0.808, 7.843], [6.627, 1.768, 3.037], [9.86, 7.271, 3.807], [1.884, 9.164, 3.721], [6.123, 0.882, 10.302], [9.181, 1.115, 2.181], [8.603, 6.393, 5.675], [3.298, 4.868, 6.682], [9.498, 10.118, 4.666], [0.151, 6.062, 0.591], [4.408, 1.508, 7.096], [9.391, 5.437, 8.45], [0.458, 4.128, 6.294], [1.439, 1.895, 2.82], [1.995, 6.605, 2.674], [4.166, 0.58, 4.259], [8.287, 9.169, 0.659], [1.167, 0.467, 0.478], [4.713, 2.945, 9.544], [6.867, 6.297, 7.723], [2.267, 2.405, 10.24], [5.762, 4.107, 1.685], [9.314, 1.864, 7.087], [1.232, 0.006, 8.174], [7.983, 4.517, 0.695], [7.219, 1.051, 5.263], [2.448, 7.945, 0.003], [0.279, 8.533, 6.121], [9.3, 0.875, 9.577], [6.258, 9.793, 2.29], [9.101, 2.433, 4.233], [2.867, 4.53, 1.275], [2.309, 5.136, 9.158], [7.932, 6.932, 9.939], [7.532, 8.794, 4.16], [1.796, 7.256, 7.759], [4.611, 8.076, 3.549], [7.865, 3.943, 6.171], [6.637, 8.755, 8.783]], "Ti": [[6.534, 9.52, 0.288], [0.866, 1.658, 9.169], [8.427, 7.094, 8.219], [5.652, 7.097, 9.124], [9.368, 3.9, 7.318], [7.801, 0.35, 3.614], [1.519, 6.7, 9.517], [9.759, 0.046, 0.899], [6.335, 3.888, 10.087]]}}, "structure_relaxed_by_dft": {"cubic_cell_side_angstrom": 10.328, "positions_angstrom": {"Al": [[5.149, 1.321, 8.771], [4.437, 4.322, 5.293], [7.14, 5.146, 2.146], [3.965, 9.05, 5.049], [3.578, 9.29, 0.097], [9.373, 5.605, 4.219], [0.904, 7.987, 2.919], [2.441, 1.425, 1.409], [1.213, 5.075, 1.955], [5.395, 1.199, 5.643], [9.333, 7.649, 0.442], [10.187, 2.788, 2.8], [6.299, 8.157, 3.082], [3.452, 6.733, 3.722], [7.095, 5.565, 6.125], [8.997, 8.294, 5.212], [1.199, 9.725, 5.21], [2.128, 3.558, 6.56], [3.188, 3.852, 9.936], [0.783, 8.705, 7.779], [9.599, 4.48, 10.251], [4.158, 4.005, 2.332], [9.768, 1.375, 5.473], [6.717, 9.493, 7.16], [2.89, 0.595, 7.519], [5.025, 0.867, 2.553], [2.604, 1.702, 4.175], [7.346, 2.99, 4.566], [8.173, 1.596, 8.443], [3.226, 6.602, 6.919]], "O": [[4.392, 7.319, 8.004], [5.079, 8.304, 0.304], [7.874, 4.625, 3.659], [0.07, 8.6, 1.514], [3.0, 3.09, 5.107], [7.481, 3.164, 8.86], [10.128, 7.991, 9.1], [5.606, 2.971, 5.101], [3.182, 7.342, 5.352], [5.433, 9.574, 5.988], [0.295, 4.582, 3.464], [1.206, 1.197, 5.303], [3.858, 2.286, 2.437], [0.152, 3.646, 1.255], [2.742, 9.731, 6.205], [5.448, 5.393, 9.76], [2.044, 2.261, 7.757], [5.556, 5.669, 5.485], [3.673, 0.098, 1.456], [8.208, 8.627, 6.864], [6.945, 6.838, 2.217], [3.821, 0.056, 9.024], [3.952, 5.053, 3.68], [10.182, 3.252, 9.04], [6.733, 0.812, 7.845], [6.629, 1.754, 3.028], [9.872, 7.289, 3.814], [1.872, 9.18, 3.72], [6.13, 0.888, 10.308], [9.182, 1.105, 2.198], [8.612, 6.401, 5.675], [3.314, 4.87, 6.69], [9.503, 10.127, 4.681], [0.145, 6.061, 0.585], [4.415, 1.508, 7.1], [9.396, 5.434, 8.462], [0.476, 4.134, 6.313], [1.445, 1.902, 2.831], [1.993, 6.614, 2.675], [4.166, 0.583, 4.26], [8.288, 9.178, 0.637], [1.16, 0.467, 0.497], [4.718, 2.957, 9.544], [6.879, 6.302, 7.726], [2.27, 2.4, 10.256], [5.764, 4.124, 1.685], [9.321, 1.867, 7.099], [1.244, 0.0, 8.204], [7.989, 4.532, 0.695], [7.231, 1.065, 5.263], [2.439, 7.959, 10.319], [0.275, 8.546, 6.138], [9.317, 0.882, 9.591], [6.255, 9.802, 2.296], [9.113, 2.438, 4.238], [2.864, 4.529, 1.274], [2.307, 5.127, 9.159], [7.933, 6.948, 9.922], [7.546, 8.809, 4.148], [1.798, 7.253, 7.764], [4.615, 8.085, 3.559], [7.883, 3.948, 6.181], [6.621, 8.782, 8.793]], "Ti": [[6.533, 9.532, 0.284], [0.867, 1.652, 9.187], [8.44, 7.098, 8.201], [5.663, 7.105, 9.136], [9.394, 3.904, 7.33], [7.797, 0.359, 3.604], [1.525, 6.692, 9.517], [9.764, 0.042, 0.906], [6.344, 3.895, 10.104]]}}, "run_times": ["melt and quench on the learned potential PET-MAD-S 1.6 (with VASP's single points, to correct its pressure), 6 runs (99 to 102 atoms): 5,921 to 6,767 s each on 4 vCPUs (AMD EPYC).", "r²SCAN+rVV10 relaxation in VASP, 6 runs (99 to 102 atoms): 310 to 759 s each on 16 vCPUs (AMD EPYC).", "r²SCAN response to a field in VASP, 4 runs (99 to 102 atoms): 736 to 1,443 s each on 16 vCPUs (AMD EPYC).", "r²SCAN+rVV10 force constants in VASP, 4 runs (99 to 102 atoms): 638 to 797 s each on 16 vCPUs (AMD EPYC).", "r²SCAN+rVV10 elastic constants in VASP, 6 runs (99 to 102 atoms): 648 to 1,417 s each on 16 vCPUs (AMD EPYC, Intel Xeon).", "HSE06 levels in VASP, 4 runs (99 to 102 atoms): 132 to 257 s each on 16 vCPUs (AMD EPYC).", "r²SCAN optical spectrum in VASP, 4 runs (99 to 102 atoms): 263 to 619 s each on 16 vCPUs (AMD EPYC)."]}